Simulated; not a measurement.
{"formula": "MgRhPtSn", "space_group": "I-4m2", "property": "Mössbauer parameters", "of": {"nucleus": "119Sn"}, "method": {"name": "r²SCAN", "program": "dft", "known_error": "In our tests its isomer shifts missed 27 measured ones by 0.12 mm/s on average, and its splittings were typically a quarter off, and too large for tin(II)."}, "notes": ["The parameters are for atoms at rest. Velocities are for the γ ray of 23.87 keV. The splitting has the sign of eQVzz, for the excited level's tabulated quadrupole moment Q of −132 mb (Stone, IAEA, INDC(NDS)-0833, 2021).", "The isomer shift is against CaSnO₃ or SnO₂, from the density at the nucleus by a straight line that is fitted to the measured shifts of 27 sites. How well it ranks similar crystals hasn't been tested.", "Spin–orbit coupling is left out, which can move the gradients at and beside Pt and Sn. In our tests it moved some heavy elements' by next to nothing, and Bi's in Bi₂Se₃ by over half."], "values": {"sites": {"Sn": {"isomer_shift_mm_per_s": 1.29, "quadrupole_splitting_mm_per_s": 0.22, "Vzz_1e21_V_per_m2": -2.64, "asymmetry": 0, "Vzz_axis": "along c"}}}, "structure": {"cell": {"a": 4.223, "c": 7.225}, "sites": [["Mg", "2a", 0, 0, 0], ["Rh", "2c", 0, 0.5, 0.25], ["Pt", "2d", 0, 0.5, 0.75], ["Sn", "2b", 0, 0, 0.5]], "relaxed_in": "r²SCAN", "starting_structure": "a calculated one from the Alexandria database"}, "ground_state": {"method": "r²SCAN", "program": "dft", "energy_above_hull_meV_per_atom": 59, "magnetic_order": "none"}, "notes_on_the_results": {"notes": ["By Löwdin's projections, Sn's valence shell holds 1.42 s and 3.11 p electrons, of which the p orbital along the axis of Vzz holds 1.05 electrons, and the two across it 1.03 each on average. These counts move charge from anions to cations, so they compare only between sites with like neighbours, and to about 0.03 electron. In our tests an imbalance of under 0.2 electron followed the gradient poorly. In a few test crystals an s electron was worth about +3.6 mm/s of shift, and a p electron −0.4."]}, "run_times": {"this_property": ["r²SCAN single point with electric field gradients (4 atoms, 16,000 k-points): 23 s on 16 vCPUs (AMD EPYC).", "r²SCAN single point with electric field gradients (4 atoms, 19×19×19 k-mesh): 38 s on 4 vCPUs (AMD EPYC).", "r²SCAN single point (4 atoms, 3,456 k-points): 29 s on 4 vCPUs (AMD EPYC).", "Together these used 11 vCPU-minutes."]}}